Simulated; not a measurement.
{"formula": "Sc2Zr3NbN6", "space_group": "C2/m", "property": "relaxed structure and formation energy", "method": {"name": "r²SCAN", "program": "dft", "known_error": "On compounds other than oxides and halides in our tests, it missed measured formation enthalpies by 0.06 eV per atom and volumes by 1.6% on average. Its competing phases and elements may have used any of our builds. Put on one zero, their energies agreed within 0.13 meV per atom in nine of ten, but about one magnetic run in fifty ended in another state."}, "notes": ["A learned potential took the relaxation's first steps, and DFT finished it. No distortion of lower symmetry was looked for, except any that an order of spins or orbitals brings, so the crystal may be unstable against one.", "The hull is built from a list of measured and predicted phases of these elements, in the same method. Most of those were relaxed by a learned potential and then loosely by DFT, which in a few left the potential's cell as it was.", "In our tests the cohesive energies of 22 transition metals missed by 0.4 eV per atom on average, and a compound carries its elements' errors in proportion.", "The states at the Fermi level are averaged over about 0.1 eV.", "A label such as Zr1 counts that element's sites, in the structure's order.", "The formation energy is relative to hcp Sc (ferromagnetic in r²SCAN, unlike the real metal; the moments lower that metal by about 40 meV per Sc atom), ω-Zr (lower in r²SCAN than its usual form), bcc Nb and N₂ molecules.", "Our list of phases has no other structure of this formula, so none was compared."], "values": {"formation_energy_eV_per_atom": -1.924, "energy_above_hull_meV_per_atom": 54, "cohesive_energy_eV_per_atom": 6.95, "band_gap_eV": 0.0, "states_at_fermi_level_per_eV_per_atom": 0.25, "unenhanced_sommerfeld_coefficient_mJ_per_K2_per_mol_of_atoms": 0.6, "density_g_per_cm3": 6.48, "volume_Å3_per_atom": 11.55, "magnetic_order": "none", "dimensions_of_bonding": 3, "is_polar": false, "nearest_neighbours_Å": {"Zr–N": 2.23, "Sc–N": 2.24, "Nb–N": 2.26}, "neighbours": {"Sc": "6 N (4 at 2.24 and 2 at 2.25 Å), 6 Zr at 3.19 Å, 3 Sc (1 at 3.20 and 2 at 3.21 Å) and 3 Nb (2 at 3.20 and 1 at 3.21 Å) [ScN₆ octahedron]", "Zr1": "6 N (2 at 2.23 and 4 at 2.28 Å), 2 Nb at 3.19 Å, 4 Sc at 3.19 Å and 6 Zr (2 at 3.19 and 4 at 3.21 Å) [ZrN₆ octahedron]", "Zr2": "6 N (2 at 2.25, 2 at 2.27 and 2 at 2.28 Å), 4 Sc at 3.19 Å, 6 Zr (3 at 3.19, 2 at 3.21 and 1 at 3.22 Å) and 2 Nb at 3.19 Å [ZrN₆ octahedron]", "Nb": "6 N (4 at 2.26 and 2 at 2.29 Å), 6 Zr at 3.19 Å and 6 Sc (4 at 3.20 and 2 at 3.21 Å) [NbN₆ octahedron]", "N1": "3 Zr (1 at 2.23 and 2 at 2.27 Å), 2 Sc at 2.25 Å and 1 Nb at 2.29 Å", "N2": "2 Sc at 2.24 Å, 3 Zr (1 at 2.25 and 2 at 2.28 Å) and 1 Nb at 2.26 Å"}, "lowest_mixture_of_other_formulas": [{"formula": "ZrN", "space_group": "P6_3/mmc", "share_of_atoms": 0.333, "formation_energy_eV_per_atom": -1.953, "structure_is_from": "our own calculations"}, {"formula": "ScNbN2", "space_group": "P6_3/mmc", "share_of_atoms": 0.333, "formation_energy_eV_per_atom": -1.874, "structure_is_by_analogy": true}, {"formula": "ScZrN2", "space_group": "P4/mmm", "share_of_atoms": 0.333, "formation_energy_eV_per_atom": -2.106, "structure_is_from": "OQMD"}], "energy_above_that_mixture_meV_per_atom": 54}, "structure": {"cell": {"a": 5.55, "b": 9.614, "c": 5.516, "beta": 109.63}, "sites": [["Sc", "4g", 0, 0.1666, 0], ["Zr", "2c", 0, 0, 0.5], ["Zr", "4h", 0, 0.3323, 0.5], ["Nb", "2b", 0, 0.5, 0], ["N", "4i", 0.2457, 0, 0.2519], ["N", "8j", 0.2506, 0.3315, 0.2455]], "relaxed_in": "r²SCAN", "before_relaxation": {"source": "a calculated one from the Alexandria database", "space_group": "C2/m", "cell": {"a": 5.578, "b": 9.665, "c": 5.556, "beta": 109.57}, "sites": [["Sc", "4g", 0, 0.1668, 0], ["Zr", "2c", 0, 0, 0.5], ["Zr", "4h", 0, 0.3317, 0.5], ["Nb", "2b", 0, 0.5, 0], ["N", "4i", 0.2461, 0, 0.2498], ["N", "8j", 0.2496, 0.3314, 0.2435]]}}, "notes_on_the_results": {"notes": ["Through its 6 N, Sc shares edges with 3 Sc, 6 Zr and 3 Nb, and corners with 6 Zr. Through its 6 N, each Zr shares edges with 4 Sc, 6 Zr and 2 Nb, and corners with 4 Sc and 2 Nb. Through its 6 N, Nb shares edges with 6 Sc and 6 Zr, and corners with 6 Zr.", "The ZrN in the mixture lies 16 meV per atom below a measured form, which is in space group Fm-3m (COD 1538058).", "No lower state came from starting with parallel or opposed spins."]}, "run_times": {"relaxation_and_ground_state": ["The learned potential PET-MAD, first guess at the structure, which DFT may not use (12 atoms): 9 s on 4 vCPUs (AMD EPYC).", "r²SCAN single point, 4 runs (12 atoms): from 14 s (288 k-points, light settings) to 17 s (4×4×4 k-mesh, spin-polarised) on 4 vCPUs (AMD EPYC), summing to 60 s.", "r²SCAN single point, 8 runs: from 9 s (12 atoms, 294 k-points, spin-polarised, light settings) to 28 s (24 atoms, 144 k-points, spin-polarised, light settings) on 16 vCPUs, summing to 2.4 min.", "r²SCAN relaxation, 2 runs (12 atoms): 16 s (288 k-points, 6 steps) and 16 s (600 k-points, 4 steps) on 16 vCPUs (AMD EPYC).", "r²SCAN single point with band energies (12 atoms, 288 k-points, bands at 476 k-points): 15 s on 16 vCPUs (AMD EPYC).", "Together these used 55 vCPU-minutes."]}}